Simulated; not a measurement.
{"material": "amorphous AlScO₃ on GaN", "family": "amorphous insulators on GaN and silicon carbide", "design": {"channel": "GaN", "host": "Sc", "guest": "Al", "share": 0.5, "nitrogen": 0}, "what": "one cell of amorphous AlScO₃", "formula": "Al23Sc23O69", "method": "Quenched from the melt with the learned potential PET-MAD, which also gave the vibrations, and relaxed with its cell in r²SCAN (our DFT code). The gap with vibrations is from one snapshot, so its difference from the gap at rest is noisy. A gap is at Γ. It passes over one filled level for every 20 anions, and up to as many empty ones that are spread over fewer than ten atoms. Our DFT code is version 0.2.0, and VASP is version 6.6.1, in our patched build r10. PET-MAD gives forces in two ways, as the gradient of its energy and by a quicker direct prediction, which needn't agree with it. This cell was quenched with the gradient, and the glasses in the method's own check against measurements with the direct forces. The optical permittivity is from r²SCAN in VASP.", "check_against_measurements": {"summary": "Barriers for holes were compared with 18 photoemission values from three groups, mostly of simple oxides on GaN. A change of insulator within one group's values was 0.63 eV off, against 1.03 eV for predicting no change, but among the metal oxides alone it was hardly better than predicting no change. Barriers for electrons failed the same check (1.6 eV off, no better than no change), and oxynitrides, the interface's own dipole and the other properties are unchecked.", "properties": {"barrier for holes": {"bar": "missed, with an error in a change of 0.63 eV, where 0.5 was allowed and predicting no change gives 1.03", "least_change_taken_as_resolved": "0.65 eV"}}, "failed": {"barrier for electrons": "an error in a change of 1.63 eV, against a bar of 0.50 and 1.60 for predicting no change"}}, "known_limit": "Against 12 measured cases on GaN and SiC, ten of this method's conduction edges were within about 0.8 eV, as often high as low. MgO's was about 3 eV too low, and that of an oxide of Al and Ti 1.5 eV too high. So a change in the barrier for electrons between insulators was no better than predicting none.", "caveats": ["By our own rule, a cell is partly crystallised if its cations' strongest Bragg peak is over half a perfect crystal's. Glassy ones have 0.15 to 0.4 of it, and some lie between.", "The hybrid's gaps of these glasses can miss those of real films by about 2 eV either way. Silica's is 9.9 eV against a measured 8.9 (Afanas'ev and Stesmans, 2000), and MgO's barriers on GaN are 2.3 eV for holes and 0.1 for electrons, against a measured 1.2 and 2.8 (Supardan and colleagues, 2019)."], "quench_ps": 13.8, "partly_crystallised": false, "density_g_cm3": 3.339, "optical_permittivity_zz": 3.483, "gap_ev": {"r2scan": 4.454, "hse06": 5.602, "dielectric_dependent_pbe0": 6.712, "dielectric_dependent_pbe0_with_vibrations": 6.394}, "cations": {"Al": {"anions_around": 4.435, "median_bond_angstrom": 1.791}, "Sc": {"anions_around": 5.826, "median_bond_angstrom": 2.123}}, "largest_force_left_ev_angstrom": 0.047, "structure_from_learned_potential": {"lattice_angstrom": [[11.118, 0.0, 0.0], [0.0, 11.118, 0.0], [0.0, 0.0, 11.118]], "sites_fractional": [["Sc", 0.098, 0.9152, 0.891], ["Al", 0.8371, 0.1754, 0.6153], ["Al", 0.7002, 0.3964, 0.0885], ["Al", 0.4601, 0.2366, 0.2108], ["Sc", 0.339, 0.8097, 0.0175], ["O", 0.3003, 0.6845, 0.1614], ["O", 0.3432, 0.7075, 0.4277], ["O", 0.5321, 0.1987, 0.3801], ["Sc", 0.4378, 0.3585, 0.9429], ["Sc", 0.389, 0.274, 0.4618], ["O", 0.3509, 0.4418, 0.7988], ["O", 0.5262, 0.5523, 0.2894], ["Al", 0.827, 0.1404, 0.1611], ["O", 0.5868, 0.936, 0.1849], ["O", 0.0262, 0.0883, 0.4501], ["O", 0.9791, 0.2332, 0.6487], ["O", 0.7056, 0.9227, 0.4427], ["O", 0.9554, 0.073, 0.2183], ["O", 0.0903, 0.3842, 0.3343], ["Al", 0.6924, 0.5639, 0.3116], ["O", 0.9354, 0.6597, 0.9658], ["Sc", 0.0491, 0.9755, 0.593], ["Al", 0.6311, 0.792, 0.1589], ["Al", 0.0151, 0.9308, 0.1874], ["O", 0.7527, 0.0524, 0.0477], ["O", 0.3976, 0.954, 0.4186], ["Sc", 0.9838, 0.4262, 0.6802], ["O", 0.7375, 0.7855, 0.0376], ["O", 0.7032, 0.5936, 0.81], ["Al", 0.1613, 0.3982, 0.9503], ["O", 0.7778, 0.3928, 0.9396], ["Sc", 0.0804, 0.2599, 0.4758], ["Al", 0.0875, 0.6512, 0.0095], ["O", 0.2392, 0.9885, 0.9919], ["O", 0.4662, 0.2533, 0.6329], ["O", 0.4007, 0.6811, 0.8845], ["O", 0.557, 0.0248, 0.7014], ["Sc", 0.4748, 0.5879, 0.4549], ["O", 0.9137, 0.1812, 0.9207], ["Sc", 0.806, 0.7611, 0.4368], ["O", 0.454, 0.8107, 0.6391], ["Al", 0.3498, 0.8405, 0.5213], ["O", 0.4607, 0.9285, 0.9285], ["Al", 0.781, 0.3954, 0.5149], ["Sc", 0.871, 0.6748, 0.1624], ["O", 0.9745, 0.9112, 0.0318], ["O", 0.207, 0.2424, 0.9182], ["O", 0.7508, 0.5279, 0.1602], ["O", 0.3639, 0.3425, 0.2772], ["Sc", 0.1928, 0.3399, 0.1981], ["Al", 0.4555, 0.4073, 0.682], ["O", 0.4158, 0.2025, 0.0421], ["O", 0.9691, 0.6009, 0.6772], ["O", 0.1232, 0.5991, 0.4469], ["O", 0.7612, 0.2378, 0.4936], ["O", 0.9344, 0.4146, 0.4932], ["Al", 0.6756, 0.2591, 0.3441], ["Sc", 0.8704, 0.0084, 0.3844], ["O", 0.2328, 0.6218, 0.668], ["O", 0.862, 0.0229, 0.5927], ["O", 0.5129, 0.7156, 0.089], ["O", 0.7372, 0.1731, 0.7345], ["O", 0.6084, 0.2941, 0.1835], ["O", 0.802, 0.9626, 0.8448], ["O", 0.973, 0.8301, 0.4958], ["Sc", 0.4262, 0.554, 0.1444], ["O", 0.6169, 0.8029, 0.8001], ["O", 0.3014, 0.4241, 0.0538], ["Al", 0.8196, 0.9139, 0.995], ["Sc", 0.1922, 0.722, 0.293], ["Al", 0.5736, 0.1829, 0.7419], ["O", 0.2441, 0.1811, 0.4365], ["O", 0.8794, 0.5993, 0.3452], ["O", 0.1781, 0.7701, 0.9551], ["O", 0.4254, 0.0791, 0.22], ["O", 0.8323, 0.292, 0.1239], ["O", 0.1452, 0.3872, 0.5991], ["Al", 0.289, 0.5914, 0.8137], ["Sc", 0.266, 0.0461, 0.3109], ["Al", 0.2631, 0.1385, 0.0284], ["Sc", 0.5368, 0.0488, 0.0417], ["O", 0.0585, 0.3789, 0.0718], ["O", 0.2025, 0.1641, 0.1729], ["O", 0.7819, 0.7711, 0.6369], ["Sc", 0.5853, 0.6755, 0.9277], ["O", 0.5263, 0.5378, 0.6345], ["O", 0.901, 0.8508, 0.2668], ["O", 0.5691, 0.3543, 0.7958], ["O", 0.7874, 0.412, 0.6708], ["O", 0.061, 0.655, 0.1706], ["O", 0.201, 0.8704, 0.5666], ["O", 0.1098, 0.039, 0.7572], ["Al", 0.7655, 0.1191, 0.8886], ["Al", 0.4933, 0.8971, 0.7716], ["Al", 0.9229, 0.3324, 0.9912], ["Sc", 0.624, 0.683, 0.6558], ["O", 0.552, 0.4738, 0.0199], ["O", 0.7411, 0.1208, 0.2941], ["O", 0.7091, 0.7218, 0.2705], ["O", 0.3622, 0.448, 0.5169], ["O", 0.6584, 0.6388, 0.4737], ["O", 0.6031, 0.1499, 0.9046], ["O", 0.0176, 0.8198, 0.751], ["Al", 0.7077, 0.4348, 0.8049], ["Al", 0.0024, 0.5084, 0.3849], ["O", 0.0209, 0.3765, 0.8522], ["O", 0.1678, 0.5521, 0.9111], ["Al", 0.2219, 0.5151, 0.5507], ["Sc", 0.8837, 0.7005, 0.7916], ["Sc", 0.0591, 0.1956, 0.8116], ["Sc", 0.0829, 0.727, 0.6026], ["Sc", 0.7279, 0.9388, 0.6747], ["Sc", 0.5604, 0.0063, 0.3505], ["O", 0.697, 0.4162, 0.3839], ["O", 0.1604, 0.9, 0.2516]]}, "structure_after_r2scan": {"lattice_angstrom": [[10.983, 0.082, -0.175], [0.082, 11.358, 0.134], [-0.175, 0.134, 11.001]], "sites_fractional": [["Sc", 0.0971, 0.916, 0.8941], ["Al", 0.8384, 0.175, 0.6166], ["Al", 0.7022, 0.3978, 0.0906], ["Al", 0.4613, 0.2348, 0.2114], ["Sc", 0.3443, 0.806, 0.0151], ["O", 0.3003, 0.6826, 0.1582], ["O", 0.3451, 0.7107, 0.4273], ["O", 0.5337, 0.1983, 0.3811], ["Sc", 0.4411, 0.3569, 0.9426], ["Sc", 0.3886, 0.2766, 0.458], ["O", 0.3478, 0.4407, 0.7976], ["O", 0.5229, 0.5525, 0.2863], ["Al", 0.8267, 0.1373, 0.1648], ["O", 0.5828, 0.9365, 0.1843], ["O", 0.0284, 0.0891, 0.4575], ["O", 0.9791, 0.2376, 0.6487], ["O", 0.7053, 0.9207, 0.4468], ["O", 0.956, 0.064, 0.2238], ["O", 0.0903, 0.3859, 0.3353], ["Al", 0.6914, 0.5637, 0.309], ["O", 0.9349, 0.6672, 0.9654], ["Sc", 0.0524, 0.9728, 0.6017], ["Al", 0.6286, 0.7966, 0.158], ["Al", 0.0132, 0.9253, 0.1888], ["O", 0.7535, 0.0509, 0.0487], ["O", 0.3961, 0.9545, 0.4199], ["Sc", 0.9836, 0.4298, 0.6785], ["O", 0.7364, 0.7888, 0.0399], ["O", 0.7067, 0.5931, 0.81], ["Al", 0.1609, 0.3995, 0.9493], ["O", 0.778, 0.3942, 0.9423], ["Sc", 0.0785, 0.2605, 0.4788], ["Al", 0.0899, 0.6522, 0.0102], ["O", 0.2405, 0.9898, 0.9966], ["O", 0.4657, 0.2571, 0.6334], ["O", 0.402, 0.6743, 0.8878], ["O", 0.5606, 0.0247, 0.6972], ["Sc", 0.4751, 0.5855, 0.4526], ["O", 0.9138, 0.1817, 0.9242], ["Sc", 0.8012, 0.758, 0.4366], ["O", 0.4582, 0.8128, 0.6398], ["Al", 0.3505, 0.8395, 0.5195], ["O", 0.461, 0.9279, 0.9241], ["Al", 0.7798, 0.3963, 0.5136], ["Sc", 0.8707, 0.677, 0.1624], ["O", 0.9747, 0.9108, 0.0316], ["O", 0.2071, 0.2445, 0.9192], ["O", 0.7506, 0.5292, 0.1587], ["O", 0.3662, 0.3407, 0.2758], ["Sc", 0.1919, 0.3372, 0.2009], ["Al", 0.4536, 0.4091, 0.6805], ["O", 0.4168, 0.2013, 0.0417], ["O", 0.9724, 0.603, 0.675], ["O", 0.1234, 0.5986, 0.4449], ["O", 0.7637, 0.2423, 0.4928], ["O", 0.9338, 0.4162, 0.491], ["Al", 0.6774, 0.2586, 0.3439], ["Sc", 0.8769, 0.0001, 0.3909], ["O", 0.2339, 0.6211, 0.6662], ["O", 0.8627, 0.0262, 0.5955], ["O", 0.5132, 0.7175, 0.0874], ["O", 0.738, 0.1791, 0.7339], ["O", 0.6084, 0.2949, 0.1819], ["O", 0.8005, 0.9659, 0.8429], ["O", 0.966, 0.8393, 0.4925], ["Sc", 0.4253, 0.5533, 0.1358], ["O", 0.621, 0.8001, 0.804], ["O", 0.3034, 0.4217, 0.0521], ["Al", 0.8172, 0.914, 0.9946], ["Sc", 0.1956, 0.7207, 0.2915], ["Al", 0.5737, 0.1807, 0.738], ["O", 0.2434, 0.1851, 0.4333], ["O", 0.8772, 0.6003, 0.3468], ["O", 0.1789, 0.7696, 0.9548], ["O", 0.4227, 0.0819, 0.2238], ["O", 0.8352, 0.2874, 0.1287], ["O", 0.1462, 0.3878, 0.6013], ["Al", 0.289, 0.5885, 0.8156], ["Sc", 0.261, 0.0471, 0.3133], ["Al", 0.2628, 0.1375, 0.0303], ["Sc", 0.534, 0.0486, 0.0382], ["O", 0.059, 0.3795, 0.0716], ["O", 0.1999, 0.1653, 0.1722], ["O", 0.7793, 0.7692, 0.6352], ["Sc", 0.5923, 0.672, 0.9313], ["O", 0.5238, 0.5398, 0.6376], ["O", 0.8982, 0.8432, 0.2601], ["O", 0.5696, 0.3575, 0.7975], ["O", 0.787, 0.4165, 0.6699], ["O", 0.062, 0.6515, 0.172], ["O", 0.2017, 0.8677, 0.5666], ["O", 0.1079, 0.0415, 0.762], ["Al", 0.7661, 0.1177, 0.8876], ["Al", 0.4992, 0.899, 0.7706], ["Al", 0.9225, 0.3286, 0.9934], ["Sc", 0.6194, 0.6835, 0.6575], ["O", 0.5532, 0.476, 0.0176], ["O", 0.7409, 0.1192, 0.2975], ["O", 0.7039, 0.7198, 0.2713], ["O", 0.3619, 0.4481, 0.5165], ["O", 0.6572, 0.6353, 0.4752], ["O", 0.6005, 0.1472, 0.9005], ["O", 0.0195, 0.8219, 0.746], ["Al", 0.7072, 0.4374, 0.8032], ["Al", 0.003, 0.5084, 0.3832], ["O", 0.0186, 0.375, 0.8517], ["O", 0.1648, 0.5531, 0.9108], ["Al", 0.2213, 0.5136, 0.5533], ["Sc", 0.8854, 0.7006, 0.7876], ["Sc", 0.0587, 0.1972, 0.8139], ["Sc", 0.0831, 0.7281, 0.5992], ["Sc", 0.728, 0.936, 0.6637], ["Sc", 0.5584, 0.0086, 0.3506], ["O", 0.6933, 0.4163, 0.3797], ["O", 0.161, 0.8964, 0.2554]]}, "run_times": ["r²SCAN and HSE06 on the channel's crystal in our DFT code (4 atoms): 11 s on 16 vCPUs (Intel Xeon).", "melt and quench of the insulator on the channel with PET-MAD, 10 runs (297 atoms): 709 to 1,213 s each on 16 vCPUs (AMD EPYC, Intel Xeon).", "r²SCAN relaxation of the stack in our DFT code, 10 runs (387 atoms): 383 to 1,516 s each on 16 vCPUs (AMD EPYC, Intel Xeon).", "melt, quench and vibrations of the glass with PET-MAD, on its energy's gradient, 6 runs (115 atoms): 4,262 to 4,514 s each on 4 vCPUs (AMD EPYC).", "r²SCAN relaxation of the glass in our DFT code, 6 runs (115 atoms): 136 to 219 s each on 16 vCPUs (AMD EPYC, Intel Xeon).", "levels of the glass in our DFT code, once with HSE06 and twice with dielectric-dependent PBE0, 6 runs (115 atoms): 196 to 731 s each on 16 vCPUs (AMD EPYC, Intel Xeon)."]}